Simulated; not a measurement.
{"material": "amorphous SiO₂/largely crystalline HfO₂ with an oxide layer of 75% Pa and 25% Ga", "family": "dipole layers between amorphous silica and largely crystalline hafnia", "design": {"dopant": "Pa", "codopant": "Ga", "share": 25}, "added_cations_1e14_per_cm2": {"Ga": 1.81, "Pa": 5.44}, "method": "Learned potentials made this structure. NEP89 quenched the two films, and PET-MAD relaxed them, and then, with every mass set to 25 u, melted the middle of the stack at 5000 K, held it at 3200 K for 4.5 ps, cooled it to 1400 K in 9 ps and then to 100 K, and relaxed it. r²SCAN at 500 eV (PAW, Γ point, dipole correction) then relaxed it for up to 12 steps, towards 0.12 eV/Å. Atoms tagged 0 stayed where the potentials put them, and those tagged 2 moved as one body. The undoped stacks' and crystalline oxides' values were calculated beforehand in the DFT code, with the same PAW files. A threshold shift is the vacuum step of a blank, which is the same stack with a layer of HfO₂, less this stack's.", "check_against_measurements": "This method missed its check: for six elements, differences between mean shifts were 0.32 V off, where 0.25 was allowed and predicting no change gives 0.44. That supports a large change's direction, and not its size. The other quantities are unchecked. No measured shift was compared for Ga. No measured shift was compared for Pa.", "limits": "There is no silicon channel, gate metal or fixed charge, and the layer was put at the interface by hand. The potentials have no explicit long-range electrostatics. PET-MAD's energies favour large dipoles more than r²SCAN's do, so it probably exaggerates differences between layers. The slab's free faces can set its gap. The melt's height is fixed by an assumed volume for each oxide, which the added thickness mostly repeats.", "note": "This is one small glass. Its step scatters from glass to glass by 0.6 to 1.2 V, depending on the layer, so only the mean of many is a prediction. A state's shares are as the DFT code divides it among the atoms, and another division would give other shares.", "zero_of_the_shifts": "The blank only adds HfO₂ to HfO₂, which should shift nothing, yet its vacuum step lies 0.26 ± 0.05 V from that of the stack with no layer, for an unknown cause. So the zero of these shifts is unsure by about that much, and those from the blank were mostly more negative than the measured ones. This layer's mean shift is negative from the blank and positive from the stack with no layer, so the calculation doesn't show which way it moves a threshold.", "threshold_shift_of_all_cells_V": {"mean": -0.136, "standard_error": 0.065, "cells": 128, "mean_from_the_stack_with_no_layer": 0.129}, "r2SCAN": {"vacuum_step_hafnia_less_silica_eV": -0.455, "slab_gap_eV": 2.923, "highest_filled_state_shares": {"Si": 0.0, "O": 0.78, "Hf": 0.01, "Pa": 0.2, "Ga": 0.0}, "lowest_empty_state_shares": {"Si": 0.0, "O": 0.12, "Hf": 0.02, "Pa": 0.86, "Ga": 0.0}, "threshold_shift_V": -0.949, "largest_force_left_eV_per_angstrom": 0.331, "dopants": {"Ga": {"effective_coordination_number": 3.96, "oxygen_bond_angstrom": 1.816, "share_of_its_oxygens_on_Si": 0.62, "share_of_its_oxygens_on_Hf": 0.12}, "Pa": {"effective_coordination_number": 5.4, "oxygen_bond_angstrom": 2.17, "share_of_its_oxygens_on_Si": 0.19, "share_of_its_oxygens_on_Hf": 0.58}}, "Si_O_Si_bridges": 42, "oxygens_on_one_Si": 11, "O_O_bonds": 0}, "structure_from_the_learned_potentials": {"cell_angstrom": [10.5, 10.5, 29.0], "elements": "Si O Si O O Si Si O Si O O O O Si O Si O O O O Si O Si O O Si Si Si O O O O Si O O Si O O O Si O O O Si O Si O O O O O O O Si Si O O O O O O O Si Si Si O Si O O Si O O O Hf O O O Hf Hf O Hf O O O O O O O O O O Hf O O O Hf O O O Hf O O O O O Hf O O O Hf O Hf O Hf Hf O Hf O O O O O Hf Hf O Hf Hf O O O Hf O Hf Hf O O Hf O O O Hf O Hf Hf O O Pa O O O Pa Ga Pa O Pa O O Pa O Pa O Ga O O O O O O O O", "tags": "00001100011011111111101000011110101011010100110101001100111000000000110012211121221212212221111111212211222122122122121112221111221221122122211111111111111111111111111111", "positions_angstrom": [[4.75, 7.036, 8.441], [2.42, 5.132, 5.695], [0.911, 1.338, 5.96], [9.968, 1.146, 5.191], [3.663, 0.513, 16.313], [7.339, 5.542, 9.158], [4.015, 5.354, 6.072], [6.361, 6.863, 8.651], [9.177, 10.267, 5.624], [10.37, 7.947, 9.767], [4.582, 4.867, 17.85], [8.077, 5.046, 7.793], [4.111, 8.212, 12.61], [2.996, 10.394, 9.682], [6.697, 4.279, 9.979], [0.446, 8.182, 11.301], [3.574, 4.436, 9.698], [4.518, 0.187, 13.63], [4.29, 0.547, 8.865], [1.908, 7.494, 11.425], [2.571, 4.99, 8.696], [4.184, 5.686, 7.681], [3.544, 7.155, 11.517], [8.884, 2.545, 7.905], [4.571, 6.675, 5.284], [6.017, 2.934, 6.047], [1.333, 4.062, 6.288], [4.824, 0.278, 15.236], [3.957, 5.743, 12.114], [9.222, 2.295, 17.892], [2.145, 9.054, 9.037], [9.097, 10.41, 7.264], [0.507, 3.445, 12.278], [2.568, 8.235, 5.303], [3.513, 10.128, 11.193], [8.727, 3.839, 6.932], [0.301, 9.773, 11.561], [6.639, 1.576, 9.79], [7.56, 3.459, 5.843], [9.037, 5.904, 11.569], [10.188, 4.301, 6.295], [7.883, 9.614, 13.57], [1.618, 2.688, 5.454], [0.97, 7.788, 8.656], [1.663, 6.306, 8.714], [0.38, 0.736, 10.8], [4.386, 8.223, 7.38], [0.022, 1.95, 11.791], [6.209, 0.022, 7.299], [9.7, 0.715, 9.673], [0.701, 8.116, 7.121], [10.209, 9.089, 5.103], [1.914, 3.702, 11.633], [3.52, 9.734, 12.772], [6.171, 10.5, 5.669], [0.667, 1.459, 7.559], [8.548, 6.13, 10.048], [4.937, 2.85, 11.446], [4.095, 7.258, 9.909], [5.818, 1.536, 5.208], [7.659, 10.104, 5.093], [1.819, 3.884, 7.81], [4.148, 8.184, 5.758], [5.887, 1.155, 8.409], [1.2, 8.951, 5.817], [4.926, 4.071, 5.655], [9.696, 1.158, 8.149], [5.078, 9.391, 5.168], [7.7, 5.951, 12.452], [6.444, 2.863, 10.896], [1.77, 10.483, 5.829], [5.759, 2.565, 7.618], [8.064, 0.454, 16.251], [4.284, 2.484, 23.482], [0.283, 9.488, 21.894], [6.729, 4.216, 20.171], [4.102, 4.23, 20.158], [5.378, 9.332, 19.816], [6.95, 7.734, 22.379], [9.343, 6.248, 18.137], [4.286, 5.983, 23.481], [3.14, 0.735, 23.904], [4.299, 7.479, 19.578], [5.582, 7.733, 23.852], [3.625, 7.607, 16.745], [0.286, 5.986, 21.894], [5.534, 9.487, 21.896], [6.32, 6.787, 14.521], [0.331, 4.234, 23.849], [8.06, 2.484, 22.09], [8.062, 5.984, 22.089], [2.74, 4.082, 18.532], [6.751, 7.758, 20.302], [5.07, 4.079, 14.522], [3.866, 2.16, 18.616], [5.387, 5.773, 19.742], [2.884, 3.466, 16.464], [1.386, 0.741, 20.167], [8.39, 4.234, 23.902], [0.187, 6.004, 19.738], [5.531, 2.485, 21.895], [3.142, 7.735, 23.903], [6.71, 4.547, 16.317], [1.498, 7.786, 20.256], [0.28, 2.483, 21.891], [9.535, 2.483, 23.478], [3.139, 4.235, 23.907], [3.696, 9.824, 18.901], [5.581, 4.233, 23.851], [9.538, 9.483, 23.482], [6.375, 0.73, 20.118], [9.535, 5.983, 23.479], [0.334, 0.735, 23.851], [4.905, 3.333, 16.388], [1.698, 4.234, 22.378], [2.812, 9.485, 22.092], [2.481, 0.694, 17.915], [5.534, 5.984, 21.894], [9.261, 0.812, 19.948], [9.518, 7.75, 20.111], [1.31, 2.478, 18.203], [8.392, 0.736, 23.906], [4.286, 9.485, 23.48], [6.948, 0.734, 22.38], [9.45, 4.236, 19.662], [0.036, 9.575, 19.784], [8.095, 7.818, 18.64], [9.133, 9.518, 18.283], [2.809, 2.485, 22.093], [2.813, 5.983, 22.092], [5.449, 2.609, 19.765], [5.582, 0.736, 23.853], [1.698, 0.734, 22.377], [2.632, 7.912, 18.503], [1.792, 5.987, 18.396], [8.06, 9.485, 22.098], [1.7, 7.734, 22.378], [0.603, 3.508, 13.892], [8.391, 7.732, 23.905], [0.333, 7.736, 23.85], [6.948, 4.234, 22.378], [1.395, 4.18, 20.231], [7.906, 0.675, 18.225], [10.5, 2.426, 19.76], [7.364, 2.749, 12.252], [2.123, 9.786, 13.557], [0.397, 2.709, 15.822], [10.321, 8.59, 14.913], [7.759, 7.824, 16.464], [6.545, 9.349, 18.228], [6.998, 4.644, 14.085], [3.644, 4.071, 11.496], [8.299, 4.34, 17.774], [1.319, 9.42, 18.168], [5.626, 7.463, 16.406], [8.421, 2.979, 15.046], [1.777, 0.953, 10.0], [7.925, 1.097, 14.29], [5.758, 1.626, 15.362], [8.532, 7.745, 14.397], [6.677, 6.302, 18.236], [0.786, 10.12, 14.722], [10.063, 0.968, 14.294], [9.933, 4.584, 11.756], [10.246, 4.375, 16.683], [1.149, 0.712, 16.233], [6.551, 2.482, 18.033], [9.864, 7.259, 12.136], [8.765, 5.723, 14.823], [5.6, 9.394, 15.551]]}, "structure_after_r2SCAN": {"cell_angstrom": [10.5, 10.5, 29.0], "elements": "Si O Si O O Si Si O Si O O O O Si O Si O O O O Si O Si O O Si Si Si O O O O Si O O Si O O O Si O O O Si O Si O O O O O O O Si Si O O O O O O O Si Si Si O Si O O Si O O O Hf O O O Hf Hf O Hf O O O O O O O O O O Hf O O O Hf O O O Hf O O O O O Hf O O O Hf O Hf O Hf Hf O Hf O O O O O Hf Hf O Hf Hf O O O Hf O Hf Hf O O Hf O O O Hf O Hf Hf O O Pa O O O Pa Ga Pa O Pa O O Pa O Pa O Ga O O O O O O O O", "tags": "00001100011011111111101000011110101011010100110101001100111000000000110012211121221212212221111111212211222122122122121112221111221221122122211111111111111111111111111111", "positions_angstrom": [[4.75, 7.036, 8.441], [2.42, 5.132, 5.695], [0.911, 1.338, 5.96], [9.968, 1.146, 5.191], [4.147, 0.847, 16.326], [7.327, 5.549, 9.141], [4.015, 5.354, 6.072], [6.361, 6.863, 8.651], [9.177, 10.267, 5.624], [10.364, 7.903, 9.763], [4.675, 4.301, 17.786], [8.077, 5.046, 7.793], [4.23, 8.121, 12.509], [2.993, 10.366, 9.664], [6.615, 4.298, 9.895], [0.47, 8.103, 11.292], [3.548, 4.458, 9.716], [4.388, 0.126, 13.584], [4.29, 0.546, 8.866], [1.938, 7.438, 11.369], [2.575, 4.995, 8.682], [4.184, 5.686, 7.681], [3.556, 7.06, 11.488], [8.884, 2.545, 7.905], [4.571, 6.675, 5.284], [6.017, 2.934, 6.047], [1.333, 4.062, 6.288], [4.993, 0.208, 15.089], [3.857, 5.642, 12.123], [9.165, 1.942, 17.988], [2.146, 9.035, 9.005], [9.097, 10.41, 7.264], [0.559, 3.297, 12.256], [2.568, 8.235, 5.303], [3.504, 10.049, 11.157], [8.727, 3.839, 6.932], [0.282, 9.69, 11.542], [6.689, 1.566, 9.755], [7.56, 3.459, 5.843], [9.106, 5.765, 11.55], [10.188, 4.301, 6.295], [8.088, 9.216, 13.645], [1.618, 2.688, 5.454], [0.97, 7.788, 8.656], [1.664, 6.304, 8.684], [0.363, 0.654, 10.796], [4.386, 8.223, 7.38], [-0.04, 1.816, 11.843], [6.209, 0.022, 7.299], [9.689, 0.69, 9.666], [0.701, 8.116, 7.121], [10.209, 9.089, 5.103], [1.955, 3.399, 11.548], [3.524, 9.583, 12.709], [6.171, 10.5, 5.669], [0.667, 1.459, 7.559], [8.546, 6.061, 10.069], [4.933, 2.762, 11.34], [4.098, 7.205, 9.898], [5.818, 1.536, 5.208], [7.659, 10.104, 5.093], [1.819, 3.884, 7.81], [4.148, 8.184, 5.758], [5.887, 1.155, 8.409], [1.2, 8.951, 5.817], [4.926, 4.071, 5.655], [9.696, 1.158, 8.149], [5.078, 9.391, 5.168], [7.848, 5.785, 12.534], [6.429, 2.882, 10.796], [1.77, 10.483, 5.829], [5.759, 2.565, 7.618], [8.143, 0.181, 16.225], [4.352, 2.092, 23.36], [0.352, 9.095, 21.772], [6.802, 3.85, 19.98], [4.145, 3.928, 20.106], [5.415, 8.928, 19.704], [7.018, 7.341, 22.258], [9.337, 5.812, 18.087], [4.355, 5.59, 23.359], [3.209, 0.342, 23.782], [4.318, 7.099, 19.474], [5.651, 7.34, 23.73], [3.701, 7.237, 16.649], [0.354, 5.594, 21.772], [5.603, 9.094, 21.774], [6.423, 6.417, 14.558], [0.399, 3.841, 23.727], [8.128, 2.091, 21.969], [8.131, 5.592, 21.967], [2.769, 3.704, 18.48], [6.789, 7.352, 20.168], [5.08, 3.824, 14.474], [3.754, 1.785, 18.77], [5.428, 5.413, 19.614], [2.792, 3.207, 16.37], [1.472, 0.351, 19.997], [8.459, 3.842, 23.78], [0.223, 5.614, 19.64], [5.6, 2.093, 21.773], [3.21, 7.342, 23.781], [6.856, 3.915, 16.227], [1.549, 7.403, 20.134], [0.349, 2.09, 21.769], [9.604, 2.09, 23.357], [3.208, 3.842, 23.785], [3.794, 9.427, 18.679], [5.65, 3.841, 23.729], [9.607, 9.091, 23.36], [6.422, 0.325, 20.004], [9.603, 5.59, 23.357], [0.402, 0.343, 23.729], [4.915, 2.922, 16.235], [1.767, 3.842, 22.256], [2.88, 9.093, 21.97], [2.536, 0.346, 17.939], [5.603, 5.591, 21.772], [9.334, 0.381, 19.923], [9.564, 7.354, 20.01], [1.298, 2.115, 18.081], [8.461, 0.344, 23.784], [4.354, 9.092, 23.359], [7.017, 0.342, 22.259], [9.497, 3.869, 19.661], [0.086, 9.169, 19.677], [8.151, 7.415, 18.528], [9.147, 9.134, 18.219], [2.878, 2.093, 21.971], [2.881, 5.591, 21.97], [5.454, 2.245, 19.665], [5.65, 0.343, 23.731], [1.767, 0.341, 22.255], [2.664, 7.515, 18.363], [1.827, 5.598, 18.295], [8.129, 9.092, 21.976], [1.769, 7.342, 22.256], [0.736, 3.385, 13.857], [8.46, 7.339, 23.784], [0.401, 7.343, 23.728], [7.016, 3.842, 22.256], [1.45, 3.782, 20.127], [7.927, 0.3, 18.198], [10.514, 2.039, 19.673], [7.381, 2.883, 12.112], [2.128, 9.421, 13.461], [0.701, 2.477, 15.756], [10.484, 8.217, 14.963], [7.848, 7.568, 16.366], [6.55, 8.918, 18.096], [7.092, 4.248, 14.037], [3.633, 3.968, 11.49], [8.238, 3.92, 17.833], [1.361, 9.03, 18.052], [5.708, 7.308, 16.294], [8.618, 2.651, 14.679], [1.753, 0.894, 10.0], [8.193, 0.722, 14.238], [6.113, 1.406, 14.931], [8.713, 7.319, 14.388], [6.678, 5.933, 18.036], [0.954, 9.735, 14.794], [10.33, 0.682, 14.423], [10.05, 4.469, 11.671], [10.174, 3.886, 16.679], [1.604, 0.371, 16.13], [6.507, 2.008, 17.952], [9.947, 7.115, 12.118], [8.811, 5.336, 14.852], [5.532, 9.236, 15.432]]}, "run_times": ["melt and quench of 2 cells with the learned potential PET-MAD, 64 runs (170 atoms): 2,707 to 6,638 s each on 4 vCPUs (AMD EPYC, Intel Xeon).", "r²SCAN relaxation, 128 runs (170 atoms): 291 to 1,567 s each on 16 vCPUs (AMD EPYC, Intel Xeon).", "HSE06 single point, 4 runs (170 atoms): 476 to 1,054 s each on 16 vCPUs (AMD EPYC, Intel Xeon)."]}